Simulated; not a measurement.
{"material": "amorphous SiO₂/largely crystalline HfO₂ with an oxide layer of 50% Ga and 50% Gd", "family": "dipole layers between amorphous silica and largely crystalline hafnia", "design": {"dopant": "Ga", "codopant": "Gd", "share": 50}, "added_cations_1e14_per_cm2": {"Ga": 3.63, "Gd": 3.63}, "method": "Learned potentials made this structure. NEP89 quenched the two films, and PET-MAD relaxed them, and then, with every mass set to 25 u, melted the middle of the stack at 5000 K, held it at 3200 K for 4.5 ps, cooled it to 1400 K in 9 ps and then to 100 K, and relaxed it. r²SCAN in VASP at 420 eV (PAW, Γ point, dipole correction) then relaxed it for up to 12 steps, towards 0.12 eV/Å. Atoms tagged 0 stayed where the potentials put them, and those tagged 2 moved as one body. A threshold shift is the vacuum step of a blank, which is the same stack with a layer of HfO₂, less this stack's. The learned potential is poor for open 4f shells, so it melted Y in place of Gd, and only the DFT relaxation tells the two apart. There Gd is trivalent, with its 4f electrons held in the core, so their levels are left out of the gap. Our DFT code has no PAW file of Eu, Gd or Yb with 4f in the core, so VASP calculated these cells. The undoped ones are our DFT code's.", "check_against_measurements": "This method missed its check: for six elements, differences between mean shifts were 0.32 V off, where 0.25 was allowed and predicting no change gives 0.44. That supports a large change's direction, and not its size. The other quantities are unchecked. No measured shift was compared for Ga. Measured with Gd alone, in other stacks: about −0.35 V from a cap of unknown dose, though +0.11 V without the gate's silicon overlayer (Caraveo-Frescas et al., Applied Physics Letters, 2012).", "limits": "There is no silicon channel, gate metal or fixed charge, and the layer was put at the interface by hand. The potentials have no explicit long-range electrostatics. PET-MAD's energies favour large dipoles more than r²SCAN's do, so it probably exaggerates differences between layers. The slab's free faces can set its gap. The melt's height is fixed by an assumed volume for each oxide, which the added thickness mostly repeats.", "note": "This is one small glass. Its step scatters from glass to glass by 0.6 to 1.2 V, depending on the layer, so only the mean of many is a prediction. A state's shares are of its weight inside VASP's PAW spheres, and another division would give other shares.", "zero_of_the_shifts": "The blank only adds HfO₂ to HfO₂, which should shift nothing, yet its vacuum step lies 0.26 ± 0.05 V from that of the stack with no layer, for an unknown cause. So the zero of these shifts is unsure by about that much, and those from the blank were mostly more negative than the measured ones. This layer's mean shift is negative from the blank and positive from the stack with no layer, so the calculation doesn't show which way it moves a threshold.", "threshold_shift_of_all_cells_V": {"mean": -0.247, "standard_error": 0.072, "cells": 127, "mean_from_the_stack_with_no_layer": 0.017}, "left_out_of_the_mean_because": "the gap was under 0.2 eV", "r2SCAN": {"vacuum_step_hafnia_less_silica_eV": -0.957, "slab_gap_eV": 0.018, "highest_filled_state_shares": {"Si": 0.11, "O": 0.86, "Hf": 0.02, "Gd": 0.0, "Ga": 0.01}, "lowest_empty_state_shares": {"Si": 0.04, "O": 0.91, "Hf": 0.04, "Gd": 0.01, "Ga": 0.0}, "threshold_shift_V": -0.416, "largest_force_left_eV_per_angstrom": 0.824, "dopants": {"Ga": {"effective_coordination_number": 3.92, "oxygen_bond_angstrom": 1.867, "share_of_its_oxygens_on_Si": 0.42, "share_of_its_oxygens_on_Hf": 0.33}, "Gd": {"effective_coordination_number": 5.52, "oxygen_bond_angstrom": 2.321, "share_of_its_oxygens_on_Si": 0.47, "share_of_its_oxygens_on_Hf": 0.47}}, "Si_O_Si_bridges": 41, "oxygens_on_one_Si": 12, "O_O_bonds": 0}, "structure_from_the_learned_potentials": {"cell_angstrom": [10.5, 10.5, 29.0], "elements": "Si Si Si O Si O Si O O O O Si Si Si Si O O Si O Si Si O O Si O Si O O Si O O Si O Si O Si Si O Si Si Si O O O O O O O O Si O O O O Si O O O O O O O O O O O O O O O O O O Hf Hf O O O O O O O O O Hf O O O O O O O O Hf O O O Hf O Hf O O Hf O Hf Hf Hf O O O Hf O O Hf Hf O O Hf O O Hf Hf O O O Hf Hf O O Hf Hf O Hf O O O O Hf Hf O O Hf O O Gd Gd O O O O Ga O O O Ga Ga Gd O O O Gd Ga O O", "tags": "10111100011101110101110110100110100001000111000001010100100100000101011121111211211122212221211122121122112222222211222211212111121121211212122111111111111111111111", "positions_angstrom": [[4.367, 6.116, 13.597], [4.583, 10.281, 6.212], [4.464, 6.2, 10.59], [0.536, 1.021, 10.739], [7.172, 2.229, 12.634], [8.375, 4.352, 10.125], [7.96, 3.932, 8.598], [3.571, 0.845, 5.454], [2.392, 4.998, 7.716], [3.314, 1.972, 14.533], [5.662, 6.897, 9.733], [7.313, 6.756, 13.362], [2.43, 1.911, 5.971], [1.519, 10.24, 10.407], [4.928, 3.048, 10.597], [2.841, 0.425, 9.73], [4.439, 0.126, 7.815], [3.052, 6.362, 16.178], [9.932, 1.533, 7.471], [8.957, 5.547, 11.118], [9.508, 0.74, 11.278], [6.167, 8.586, 16.315], [4.771, 2.489, 8.993], [0.535, 9.286, 12.89], [3.055, 6.438, 9.845], [3.667, 1.329, 8.617], [4.232, 6.733, 12.096], [2.744, 3.464, 5.543], [8.448, 7.494, 6.769], [8.432, 6.097, 14.422], [1.805, 9.53, 11.848], [3.612, 7.319, 6.5], [3.908, 4.552, 13.666], [7.721, 10.218, 6.031], [0.664, 5.128, 5.851], [2.115, 6.365, 8.548], [6.062, 6.389, 8.238], [8.708, 1.811, 12.19], [2.249, 4.91, 6.092], [8.604, 1.15, 8.324], [9.87, 1.815, 5.867], [4.816, 4.646, 10.54], [6.302, 1.021, 13.179], [0.724, 9.04, 9.544], [9.361, 3.34, 5.53], [0.924, 1.578, 5.402], [7.606, 2.42, 8.14], [9.434, 7.773, 8.047], [8.337, 8.736, 5.729], [0.084, 7.527, 9.192], [4.711, 6.505, 7.378], [6.371, 2.733, 11.26], [7.852, 10.403, 7.644], [7.453, 6.893, 17.808], [9.651, 4.77, 6.273], [9.295, 4.494, 7.846], [9.718, 6.782, 10.338], [6.132, 10.405, 5.686], [3.072, 6.178, 5.443], [9.95, 4.942, 12.188], [4.128, 8.732, 5.913], [7.008, 7.414, 7.463], [8.808, 6.131, 5.939], [6.715, 4.896, 8.228], [2.352, 7.602, 7.509], [9.675, 9.83, 12.082], [8.712, 0.802, 5.288], [0.394, 7.796, 13.436], [2.51, 1.845, 7.598], [8.713, 0.718, 9.854], [7.663, 6.258, 11.865], [1.69, 5.492, 15.885], [8.695, 1.591, 23.639], [3.286, 6.828, 19.514], [8.505, 10.328, 19.548], [5.827, 1.496, 16.225], [1.857, 10.311, 18.032], [8.665, 3.342, 21.685], [4.855, 3.281, 18.033], [7.251, 3.351, 13.859], [1.011, 8.577, 23.712], [4.591, 8.646, 20.091], [9.9, 8.548, 19.922], [4.539, 5.021, 20.006], [4.82, 5.079, 22.169], [8.699, 8.583, 23.648], [8.662, 10.33, 21.693], [4.91, 6.895, 18.342], [5.94, 3.332, 21.872], [3.45, 1.583, 23.651], [8.668, 6.841, 21.683], [1.957, 3.142, 17.739], [0.695, 6.835, 21.883], [3.25, 3.379, 19.407], [4.59, 10.233, 18.111], [9.8, 5.083, 20.13], [3.451, 8.574, 23.639], [7.409, 6.832, 23.265], [4.23, 5.286, 16.524], [10.075, 5.087, 22.17], [2.564, 7.358, 17.397], [9.871, 4.508, 15.768], [7.404, 3.337, 23.265], [3.416, 6.812, 21.691], [8.663, 6.77, 19.486], [3.207, 10.283, 19.579], [10.075, 8.582, 22.182], [3.41, 10.336, 21.694], [3.411, 3.323, 21.685], [3.449, 5.07, 23.645], [10.076, 1.584, 22.177], [1.009, 1.585, 23.707], [1.006, 5.085, 23.703], [7.407, 10.334, 23.273], [5.982, 8.617, 18.313], [9.886, 3.254, 18.092], [0.688, 3.334, 21.886], [2.16, 10.33, 23.282], [6.26, 8.58, 23.697], [0.689, 10.332, 21.899], [8.65, 3.371, 19.647], [5.882, 5.194, 18.05], [6.254, 5.083, 23.694], [10.229, 6.624, 18.09], [8.696, 5.091, 23.636], [0.615, 4.797, 17.522], [5.792, 1.368, 18.232], [4.59, 1.546, 19.999], [10.446, 8.565, 16.283], [2.159, 6.826, 23.276], [0.69, 8.596, 18.189], [2.111, 1.642, 19.788], [4.819, 1.584, 22.175], [2.083, 8.449, 19.747], [6.257, 1.59, 23.698], [9.881, 1.546, 20.065], [7.425, 8.514, 19.797], [4.827, 8.578, 22.172], [0.704, 1.543, 18.31], [5.935, 10.333, 21.888], [0.487, 1.395, 16.168], [2.159, 3.33, 23.274], [5.941, 6.829, 21.874], [7.352, 4.911, 19.414], [6.378, 10.265, 14.889], [4.944, 3.324, 15.511], [2.096, 5.19, 19.139], [7.373, 1.825, 19.465], [3.669, 2.515, 11.448], [5.939, 6.053, 13.919], [2.976, 3.065, 13.007], [9.874, 10.355, 18.09], [7.286, 8.285, 13.789], [8.412, 10.146, 15.4], [10.164, 10.299, 15.703], [8.14, 4.335, 15.184], [0.314, 5.595, 13.995], [1.231, 3.209, 13.558], [0.758, 10.444, 14.094], [7.151, 10.326, 18.081], [8.26, 7.92, 15.9], [1.463, 1.722, 14.664], [3.498, 6.972, 14.688], [6.81, 4.353, 16.437]]}, "structure_after_r2SCAN": {"cell_angstrom": [10.5, 10.5, 29.0], "elements": "Si Si Si O Si O Si O O O O Si Si Si Si O O Si O Si Si O O Si O Si O O Si O O Si O Si O Si Si O Si Si Si O O O O O O O O Si O O O O Si O O O O O O O O O O O O O O O O O O Hf Hf O O O O O O O O O Hf O O O O O O O O Hf O O O Hf O Hf O O Hf O Hf Hf Hf O O O Hf O O Hf Hf O O Hf O O Hf Hf O O O Hf Hf O O Hf Hf O Hf O O O O Hf Hf O O Hf O O Gd Gd O O O O Ga O O O Ga Ga Gd O O O Gd Ga O O", "tags": "10111100011101110101110110100110100001000111000001010100100100000101011121111211211122212221211122121122112222222211222211212111121121211212122111111111111111111111", "positions_angstrom": [[4.446, 5.951, 13.595], [4.583, 10.281, 6.212], [4.441, 6.169, 10.585], [0.572, 0.969, 10.745], [7.216, 2.167, 12.618], [8.413, 4.3, 10.127], [7.96, 3.932, 8.598], [3.571, 0.845, 5.454], [2.392, 4.998, 7.716], [3.412, 1.84, 14.544], [5.624, 6.894, 9.733], [7.423, 6.563, 13.386], [2.43, 1.911, 5.971], [1.565, 10.205, 10.398], [4.948, 3.024, 10.578], [2.862, 0.385, 9.719], [4.439, 0.126, 7.815], [3.227, 6.11, 16.27], [9.932, 1.533, 7.471], [9.058, 5.442, 11.108], [9.542, 0.685, 11.259], [6.5, 8.484, 16.406], [4.771, 2.489, 8.993], [0.567, 9.217, 12.884], [2.99, 6.427, 9.888], [3.667, 1.329, 8.617], [4.25, 6.634, 12.128], [2.744, 3.464, 5.543], [8.448, 7.494, 6.769], [8.521, 5.875, 14.432], [1.821, 9.435, 11.82], [3.612, 7.319, 6.5], [4.014, 4.396, 13.66], [7.721, 10.218, 6.031], [0.664, 5.128, 5.851], [2.115, 6.365, 8.548], [6.062, 6.389, 8.238], [8.739, 1.734, 12.196], [2.249, 4.91, 6.092], [8.604, 1.15, 8.324], [9.87, 1.815, 5.867], [4.797, 4.621, 10.506], [6.276, 0.959, 13.114], [0.76, 9.004, 9.526], [9.361, 3.34, 5.53], [0.924, 1.578, 5.402], [7.606, 2.42, 8.14], [9.434, 7.773, 8.047], [8.337, 8.736, 5.729], [0.045, 7.561, 9.197], [4.711, 6.505, 7.378], [6.4, 2.75, 11.286], [7.852, 10.403, 7.644], [7.752, 6.739, 17.902], [9.651, 4.77, 6.273], [9.295, 4.494, 7.846], [9.801, 6.694, 10.327], [6.132, 10.405, 5.686], [3.072, 6.178, 5.443], [10.094, 4.83, 12.145], [4.128, 8.732, 5.913], [7.008, 7.414, 7.463], [8.808, 6.131, 5.939], [6.715, 4.896, 8.228], [2.352, 7.602, 7.509], [9.708, 9.762, 12.063], [8.712, 0.802, 5.288], [0.377, 7.721, 13.449], [2.51, 1.845, 7.598], [8.745, 0.683, 9.848], [7.792, 6.167, 11.873], [1.849, 5.254, 16.018], [9.056, 1.415, 23.735], [3.586, 6.602, 19.628], [8.832, 10.2, 19.642], [6.064, 1.297, 16.291], [2.136, 10.152, 18.174], [9.026, 3.166, 21.781], [5.078, 3.085, 18.128], [7.329, 3.211, 13.908], [1.371, 8.401, 23.809], [4.922, 8.45, 20.181], [10.229, 8.361, 20.004], [4.849, 4.833, 20.081], [5.18, 4.903, 22.265], [9.059, 8.407, 23.745], [9.023, 10.154, 21.789], [5.186, 6.699, 18.386], [6.3, 3.156, 21.969], [3.81, 1.408, 23.747], [9.028, 6.665, 21.779], [2.206, 2.988, 17.913], [1.056, 6.659, 21.98], [3.535, 3.191, 19.558], [4.877, 10.061, 18.232], [10.123, 4.879, 20.194], [3.811, 8.398, 23.735], [7.77, 6.656, 23.361], [4.44, 5.071, 16.594], [10.436, 4.911, 22.266], [2.779, 7.128, 17.489], [9.98, 4.443, 15.916], [7.764, 3.161, 23.361], [3.776, 6.637, 21.787], [9.008, 6.536, 19.572], [3.508, 10.143, 19.7], [10.436, 8.406, 22.278], [3.77, 10.16, 21.79], [3.771, 3.147, 21.781], [3.809, 4.894, 23.741], [10.436, 1.409, 22.273], [1.369, 1.409, 23.803], [1.366, 4.909, 23.799], [7.767, 10.158, 23.369], [6.271, 8.415, 18.493], [10.144, 3.066, 18.186], [1.048, 3.159, 21.983], [2.52, 10.154, 23.378], [6.62, 8.404, 23.793], [1.049, 10.156, 21.995], [8.931, 3.191, 19.763], [6.116, 4.952, 18.163], [6.615, 4.907, 23.79], [10.523, 6.461, 18.178], [9.056, 4.915, 23.732], [0.864, 4.611, 17.697], [6.053, 1.209, 18.306], [4.896, 1.388, 20.086], [10.765, 8.406, 16.384], [2.519, 6.65, 23.372], [1.025, 8.414, 18.282], [2.411, 1.465, 19.909], [5.179, 1.408, 22.271], [2.422, 8.26, 19.828], [6.617, 1.414, 23.794], [10.182, 1.383, 20.155], [7.765, 8.337, 19.896], [5.187, 8.402, 22.268], [1.002, 1.386, 18.43], [6.295, 10.158, 21.984], [0.749, 1.259, 16.289], [2.52, 3.155, 23.37], [6.302, 6.653, 21.97], [7.665, 4.72, 19.456], [6.662, 10.145, 14.83], [5.139, 3.128, 15.52], [2.379, 5.01, 19.291], [7.673, 1.648, 19.482], [3.704, 2.439, 11.417], [6.03, 5.877, 13.88], [3.085, 2.929, 13.018], [10.162, 10.185, 18.168], [7.364, 8.089, 13.846], [8.711, 9.938, 15.365], [10.456, 10.146, 15.809], [8.281, 4.106, 15.263], [0.402, 5.438, 14.055], [1.337, 3.17, 13.652], [0.859, 10.358, 14.091], [7.428, 10.138, 18.191], [8.631, 7.689, 15.954], [1.563, 1.622, 14.694], [3.598, 6.744, 14.76], [7.007, 4.108, 16.57]]}, "run_times": ["melt and quench of 2 cells with the learned potential PET-MAD, 64 runs (164 atoms): 2,057 to 6,006 s each on 4 vCPUs (AMD EPYC, Intel Xeon).", "r²SCAN relaxation in VASP, 128 runs (164 atoms): 803 to 10,857 s each on 16 vCPUs (AMD EPYC, Intel Xeon).", "HSE06 single point in VASP, 4 runs (164 atoms): 1,574 to 2,315 s each on 16 vCPUs (AMD EPYC, Intel Xeon)."]}